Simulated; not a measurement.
{"formula": "Y6RhPd2", "space_group": "P2_1/c", "property": "orbital make-up of the electronic states", "method": {"name": "r²SCAN, with Löwdin's projections of the states", "program": "our DFT code", "known_error": "In our tests on 61 crystals, our DFT code and VASP agreed within 0.05 eV on a centre and 1 point on a share nine times in ten, but another choice of orbitals often changes a share by 10 to 60% of itself, and typically moves a centre by 0.1 eV, or by 0.3 for an early metal's d and 0.7 for a metal's p."}, "notes": ["Our DFT code projects the states on free atoms' orbitals, made orthogonal by Löwdin's method, and our own script averages over energy, so counts and shares are approximate.", "A shell's centre is the mean energy of the middle 80% of its filled states, over all its element's atoms, and its marks are the means around their 10% and 90% points. Its count includes its share of the bonds, so a formally empty shell has one too.", "Energies are from the Fermi level, and states are counted down to −12 eV, or −17 for Y 4d. A shell may have gaps between its marks, so its centre is a mean and needn't be a level. Weight in a distant band can pull a mark far out, and the centre too.", "Densities of states are of both spins, and are converged to about 5%, except beside narrow peaks and in dips. Those at the Fermi level are averaged over about 0.1 eV, so beside a steep edge they take in its tail.", "The rest of the states lies in shells that aren't named, such as most elements' outer s, or in no orbital, as between the atoms. Most metals' empty p shells aren't projected on, so their neighbours' counts and shares take in part of that weight.", "The d shell of Y is wide enough to take in part of the neighbours' states, so its weight in the filled states and at the Fermi level can be too high."], "values": {"filled_shells": {"Y 4d": {"electrons_per_atom": 1.9, "centre_eV": -1.75, "lower_mark_eV": -3.8, "upper_mark_eV": -0.2}, "Rh 4d": {"electrons_per_atom": 8.4, "centre_eV": -3.07, "lower_mark_eV": -3.7, "upper_mark_eV": -2.5}, "Pd 4d": {"electrons_per_atom": 9.3, "centre_eV": -3.6, "lower_mark_eV": -3.9, "upper_mark_eV": -3.0}}, "states_at_the_fermi_level_per_eV_per_atom": 0.78, "mean_states_per_eV_per_atom_in_ranges_from_the_fermi_level": {"−1.5 to 0 eV": 0.61, "−0.3 to 0 eV": 0.87, "0 to 0.3 eV": 0.92, "0 to 1.5 eV": 1.12}, "shares_at_the_fermi_level_percent": {"Y 4d": 76, "Pd 4d": 3, "Rh 4d": 2, "the rest": 19}, "states_at_the_fermi_level_per_eV_per_atom_of_its_element": {"Y 4d": 0.89, "Rh 4d": 0.17, "Pd 4d": 0.092}}, "structure": {"cell": {"a": 6.567, "b": 7.272, "c": 11.955, "beta": 121.83}, "sites": [["Y", "4e", 0.0981, 0.0416, 0.2505], ["Y", "4e", 0.2474, 0.6762, 0.0708], ["Y", "4e", 0.4054, 0.1823, 0.0689], ["Rh", "2a", 0, 0, 0], ["Pd", "4e", 0.3149, 0.1135, 0.759]], "relaxed_in": "r²SCAN", "starting_structure": "a calculated one from the Alexandria database"}, "ground_state": {"method": "r²SCAN", "program": "our DFT code", "energy_above_hull_meV_per_atom": 55, "magnetic_order": "none", "kind_of_order_is_decided_in_this_method": false}, "notes_on_the_results": {"notes": ["Within 1.5 eV of the Fermi level the density of states, per eV and atom and averaged over about 0.1 eV, is highest (1.45) at +0.90 eV. Within 1.5 eV of the Fermi level it is lowest (0.39) at −0.80 eV."]}, "run_times": {"this_property": ["Our DFT code, r²SCAN single point with density of states (18 atoms, 120 k-points, 630-point k-mesh for the density of states): 70 s on 16 vCPUs (AMD EPYC)."]}}